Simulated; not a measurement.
{"formula": "Cs2Al2O(OH)6", "space_group": "Aea2", "property": "electric field gradients and quadrupole couplings", "method": {"name": "r²SCAN", "program": "dft", "known_error": "In our tests on 74 crystals, 83 quadrupole couplings of various elements lay typically 10% from the measured ones, and within 25% four times in five, though small ones can be far off."}, "notes": ["The gradients are for atoms at rest. Vzz is the tensor's principal value of largest size. A coupling is the size of eQVzz/h, for the isotope's tabulated quadrupole moment Q (Stone, IAEA, INDC(NDS)-0833, 2021). A site's number counts its element's sites in the structure's order.", "Our tests had no ²H. Where water or a CH₃, NH₃ or NH₄ group turns, a measured coupling is an average, and can be far smaller.", "The remaining notes are on the crystal's structure and ground state.", "The gap in r²SCAN is typically 20 to 30% too narrow, by our tests."], "structure": {"cell": {"a": 10.609, "b": 7.831, "c": 10.561}, "sites": [["Cs", "8b", 0.2046, 0.0187, 0], ["Al", "8b", 0.0042, 0.2942, 0.2302], ["O", "4a", 0, 0, 0.7875], ["O", "8b", 0.0354, 0.2236, 0.5683], ["O", "8b", 0.113, 0.3282, 0.81], ["O", "8b", 0.1477, 0.1863, 0.2583], ["H", "8b", 0.0095, 0.3252, 0.9979], ["H", "8b", 0.1185, 0.4497, 0.791], ["H", "8b", 0.2285, 0.2434, 0.2705]], "relaxed_in": "r²SCAN", "starting_structure": "a guess, made by putting other elements into another crystal's structure, and relaxing or resizing it with learned potentials"}, "values": {"sites": {"Cs": {"Vzz_1e21_V_per_m2": 8.19, "asymmetry": 0.2, "isotope": "133Cs", "quadrupole_coupling_size_MHz": 0.679, "highest_NQR_line_MHz": 0.145}, "Al": {"Vzz_1e21_V_per_m2": -1.22, "asymmetry": 0.43, "Vzz_axis": "towards a neighbouring O", "isotope": "27Al", "quadrupole_coupling_size_MHz": 4.33, "highest_NQR_line_MHz": 1.26}, "O1": {"Vzz_1e21_V_per_m2": 3.29, "asymmetry": 0.01, "isotope": "17O", "quadrupole_coupling_size_MHz": 2.04, "highest_NQR_line_MHz": 0.611}, "O2": {"Vzz_1e21_V_per_m2": 13.2, "asymmetry": 0.21, "isotope": "17O", "quadrupole_coupling_size_MHz": 8.18, "highest_NQR_line_MHz": 2.43}, "O3": {"Vzz_1e21_V_per_m2": 11.2, "asymmetry": 0.23, "isotope": "17O", "quadrupole_coupling_size_MHz": 6.96, "highest_NQR_line_MHz": 2.07}, "O4": {"Vzz_1e21_V_per_m2": 11.3, "asymmetry": 0.38, "isotope": "17O", "quadrupole_coupling_size_MHz": 7.03, "highest_NQR_line_MHz": 2.05}, "H1": {"Vzz_1e21_V_per_m2": 4.37, "asymmetry": 0.02, "isotope": "2H", "quadrupole_coupling_size_MHz": 0.302, "highest_NQR_line_MHz": 0.228}, "H2": {"Vzz_1e21_V_per_m2": 3.7, "asymmetry": 0.05, "isotope": "2H", "quadrupole_coupling_size_MHz": 0.256, "highest_NQR_line_MHz": 0.195}, "H3": {"Vzz_1e21_V_per_m2": 3.66, "asymmetry": 0.04, "isotope": "2H", "quadrupole_coupling_size_MHz": 0.253, "highest_NQR_line_MHz": 0.192}}}, "ground_state": {"method": "r²SCAN", "program": "dft", "energy_above_hull_meV_per_atom": 0, "magnetic_order": "none"}, "notes_on_the_results": {"notes": ["By Löwdin's projections, Al's p orbital along the axis of Vzz holds 0.39 electrons, and the two across it 0.40 each on average. These counts move charge from anions to cations, so they compare only between sites with like neighbours, and to about 0.03 electron. In our tests an imbalance of under 0.2 electron followed the gradient poorly."]}, "run_times": {"this_property": ["r²SCAN single point with electric field gradients (34 atoms, 96 k-points): 12 s on 16 vCPUs (Intel Xeon).", "r²SCAN single point (34 atoms, 96 k-points): 22 s on 16 vCPUs (Intel Xeon).", "Together these used 9.1 vCPU-minutes."]}}